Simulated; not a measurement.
{"material": "amorphous Ge₀.₅Ti₀.₅O₁.₄₅N₀.₃₆ on Si", "family": "amorphous insulators on silicon, germanium and other cubic channels", "design": {"channel": "Si", "host": "Ti", "guest": "Ge", "share": 0.5, "nitrogen": 0.2}, "what": "one periodic stack of amorphous Ge₀.₅Ti₀.₅O₁.₄₅N₀.₃₆ and Si(001), with two interfaces", "formula": "Ti22Ge22N18O77Si88", "method": "A stack is periodic, with two abrupt interfaces on Si(001), and has no native oxide, interlayer, hydrogen or fixed charge. The insulator has just enough extra anions to take the electrons of the faces' cut bonds. The insulator was melted and quenched between the faces by the learned potential PET-MAD, with every mass set to 25 u, under restraints that keep the channel whole, its back bonds free of anions, the anions apart and the film unpolarised. Then r²SCAN relaxed it for up to about eight steps at one k-point, with the channel's inner planes held, and lined up the two sides by the potentials at their atoms. The insulator's edges are medians over 6 cells of the glass alone, which PET-MAD quenched and r²SCAN relaxed. They are from PBE0 with 1/ε∞ of exact exchange, in one snapshot of PET-MAD's zero-point and 300 K vibrations. The channel's edges are HSE06's at r²SCAN's lattice, with the valence edge raised as spin–orbit coupling raises r²SCAN's. The code is our DFT code, but for the channel's lattice and spin–orbit shift and the glass's ε∞, which are VASP's.", "check_against_measurements": {"summary": "This method failed its check, against internal photoemission from one group on 12 channels and photoemission from seven groups on silicon. Between channels, a change in the insulator's conduction edge over the channel's valence edge was 0.68 eV off (root mean square), where 0.5 was allowed and predicting no change gives 0.70. A change of insulator was 0.69 eV off for electrons, against 0.64, and 0.87 for holes, against 0.92. Without silica, both were about twice as far off as predicting no change. Against internal photoemission, the conduction edges of insulators other than silica lay 0.5 eV too low on silicon, on average, and 0.5 eV too high on germanium. Barriers for holes were 0.7 eV too high on average, and Al₂O₃'s and HfO₂'s on silicon 0.9 to 2.3 eV too high. Nine of the alloy channels weren't compared, SiGe among them. The channel's gap, which the barrier for electrons subtracts, is unchecked, as are the density, the permittivity and the bonds.", "properties": {}}, "caveats": ["The potential feels no long-range field, and it sets where the ions near the interface end up, and so the interface's dipole. Melting eight pairs again in r²SCAN moved their mean barriers by up to 0.7 eV, and the standard errors leave that out.", "A stack has a gap if r²SCAN gives it over 0.3 eV at its one k-point. The others are averaged in, and the mean is unsound if they are the majority.", "By our own rule, a cell is partly crystallised if its cations' strongest Bragg peak is over half a perfect crystal's. Glassy ones have 0.15 to 0.4 of it, and some lie between.", "The hybrid's gaps of these glasses can miss those of real films by about 2 eV either way. Silica's is 9.9 eV against a measured 8.9 (Afanas'ev and Stesmans, 2000)."], "against_photoemission": "This very pair wasn't compared. In the check's TiO₂ on Si, the barrier for holes is 1.13 eV above one group's measured value. Nitrogen moves the valence edge, and this design may miss by another amount.", "this_stack": {"electron_barrier_ev": null, "hole_barrier_ev": null, "r2scan_gap_at_one_k_point_ev": 0.057}, "mean_of_all_stacks": {"electron_barrier_ev": null, "hole_barrier_ev": null, "percent_with_a_gap": 30.0}, "partly_crystallised": false, "strongest_bragg_peak_of_the_cations": 0.179, "mean_atom_of_the_channel_faces": {"bonds_to_insulator_anions": 2.062, "bonds_to_insulator_cations": 0.062, "bonds_along_the_face": 0.0, "share_with_under_four_bonds": 0.0}, "largest_force_left_ev_angstrom": 0.459, "quench_ps": 14.4, "structure_from_learned_potential": {"lattice_angstrom": [[10.88, 0.0, 0.0], [0.0, 10.88, 0.0], [0.0, 0.0, 33.035]], "sites_fractional": [["Si", 0.9706, 0.9753, 0.4156], ["Si", 0.2512, 0.2618, 0.4254], ["Si", 0.977, 0.4775, 0.4106], ["Si", 0.2636, 0.7761, 0.4086], ["Si", 0.4704, 0.9806, 0.4085], ["Si", 0.7719, 0.2692, 0.4118], ["Si", 0.466, 0.464, 0.414], ["Si", 0.7675, 0.7576, 0.4176], ["Si", 0.1244, 0.3677, 0.3707], ["Si", 0.3611, 0.1301, 0.3706], ["Si", 0.1158, 0.8788, 0.3703], ["Si", 0.3693, 0.6181, 0.3728], ["Si", 0.6177, 0.3686, 0.3719], ["Si", 0.8727, 0.1203, 0.3717], ["Si", 0.6244, 0.8682, 0.373], ["Si", 0.8697, 0.623, 0.3706], ["Si", 0.9988, 0.2449, 0.3299], ["Si", 0.2446, 0.0008, 0.3293], ["Si", 0.997, 0.7468, 0.3296], ["Si", 0.2458, 0.4973, 0.3298], ["Si", 0.496, 0.245, 0.3296], ["Si", 0.7455, 0.9968, 0.3305], ["Si", 0.4988, 0.744, 0.3311], ["Si", 0.7432, 0.4976, 0.3302], ["Si", 0.125, 0.125, 0.2882], ["Si", 0.375, 0.375, 0.2882], ["Si", 0.125, 0.625, 0.2882], ["Si", 0.375, 0.875, 0.2882], ["Si", 0.625, 0.125, 0.2882], ["Si", 0.875, 0.375, 0.2882], ["Si", 0.625, 0.625, 0.2882], ["Si", 0.875, 0.875, 0.2882], ["Si", 0.0, 0.0, 0.247], ["Si", 0.25, 0.25, 0.247], ["Si", 0.0, 0.5, 0.247], ["Si", 0.25, 0.75, 0.247], ["Si", 0.5, 0.0, 0.247], ["Si", 0.75, 0.25, 0.247], ["Si", 0.5, 0.5, 0.247], ["Si", 0.75, 0.75, 0.247], ["Si", 0.125, 0.375, 0.2058], ["Si", 0.375, 0.125, 0.2058], ["Si", 0.125, 0.875, 0.2058], ["Si", 0.375, 0.625, 0.2058], ["Si", 0.625, 0.375, 0.2058], ["Si", 0.875, 0.125, 0.2058], ["Si", 0.625, 0.875, 0.2058], ["Si", 0.875, 0.625, 0.2058], ["Si", 0.0, 0.25, 0.1647], ["Si", 0.25, 0.0, 0.1647], ["Si", 0.0, 0.75, 0.1647], ["Si", 0.25, 0.5, 0.1647], ["Si", 0.5, 0.25, 0.1647], ["Si", 0.75, 0.0, 0.1647], ["Si", 0.5, 0.75, 0.1647], ["Si", 0.75, 0.5, 0.1647], ["Si", 0.125, 0.125, 0.1235], ["Si", 0.375, 0.375, 0.1235], ["Si", 0.125, 0.625, 0.1235], ["Si", 0.375, 0.875, 0.1235], ["Si", 0.625, 0.125, 0.1235], ["Si", 0.875, 0.375, 0.1235], ["Si", 0.625, 0.625, 0.1235], ["Si", 0.875, 0.875, 0.1235], ["Si", 0.0014, 0.9955, 0.0791], ["Si", 0.2451, 0.2526, 0.0811], ["Si", 0.0039, 0.504, 0.0799], ["Si", 0.2532, 0.7453, 0.0799], ["Si", 0.494, 0.0023, 0.0834], ["Si", 0.7594, 0.24, 0.0859], ["Si", 0.5023, 0.5019, 0.0831], ["Si", 0.7457, 0.7546, 0.0802], ["Si", 0.1377, 0.3853, 0.0365], ["Si", 0.367, 0.1213, 0.0415], ["Si", 0.1277, 0.8674, 0.0364], ["Si", 0.3862, 0.6227, 0.0378], ["Si", 0.63, 0.3629, 0.05], ["Si", 0.8739, 0.1271, 0.0389], ["Si", 0.6153, 0.8857, 0.0404], ["Si", 0.8724, 0.6294, 0.0389], ["Si", 0.9816, 0.2792, 0.0006], ["Si", 0.2643, 0.9867, 0.9945], ["Si", 0.0084, 0.7332, 0.993], ["Si", 0.3194, 0.4585, 0.9945], ["Si", 0.506, 0.2467, 0.0072], ["Si", 0.7079, 0.0404, 0.9994], ["Si", 0.4779, 0.7799, 0.9959], ["Si", 0.7649, 0.4654, 0.0081], ["N", 0.5439, 0.734, 0.9523], ["O", 0.6721, 0.0955, 0.7343], ["Ge", 0.0297, 0.3632, 0.8567], ["Ge", 0.2673, 0.9214, 0.9058], ["O", 0.2471, 0.2953, 0.9103], ["Ti", 0.7891, 0.8101, 0.835], ["Ti", 0.4295, 0.8951, 0.6088], ["O", 0.2783, 0.1735, 0.7966], ["O", 0.8713, 0.3759, 0.988], ["Ti", 0.6405, 0.0945, 0.4847], ["Ti", 0.1171, 0.1583, 0.4843], ["Ti", 0.4372, 0.65, 0.8362], ["O", 0.7893, 0.0562, 0.5883], ["Ge", 0.2391, 0.4561, 0.535], ["N", 0.3282, 0.5237, 0.8518], ["Ti", 0.3054, 0.933, 0.7058], ["Ge", 0.5728, 0.4296, 0.7843], ["O", 0.1208, 0.2979, 0.4506], ["O", 0.0586, 0.6203, 0.9641], ["O", 0.5057, 0.6864, 0.6209], ["O", 0.1867, 0.7811, 0.9018], ["O", 0.8535, 0.2903, 0.7397], ["O", 0.6058, 0.1463, 0.9856], ["N", 0.9187, 0.0185, 0.726], ["O", 0.0757, 0.4565, 0.5531], ["O", 0.7262, 0.2039, 0.4535], ["Ti", 0.6643, 0.6022, 0.9317], ["O", 0.0221, 0.555, 0.4496], ["O", 0.5384, 0.5165, 0.4527], ["O", 0.414, 0.2642, 0.5824], ["Ge", 0.5478, 0.8161, 0.905], ["Ti", 0.6411, 0.9698, 0.7844], ["O", 0.954, 0.8117, 0.8084], ["O", 0.3448, 0.7875, 0.5743], ["O", 0.5314, 0.0301, 0.4502], ["O", 0.0251, 0.0443, 0.4555], ["O", 0.7586, 0.967, 0.9601], ["Ge", 0.0037, 0.9183, 0.6927], ["Ti", 0.7195, 0.1579, 0.6249], ["O", 0.1451, 0.9443, 0.7892], ["O", 0.72, 0.9682, 0.5106], ["O", 0.6202, 0.8138, 0.8082], ["O", 0.8703, 0.8674, 0.428], ["O", 0.9907, 0.1077, 0.807], ["O", 0.8248, 0.1883, 0.666], ["N", 0.6978, 0.8549, 0.8841], ["Ti", 0.5565, 0.999, 0.7006], ["O", 0.4279, 0.8963, 0.6676], ["O", 0.6516, 0.2859, 0.5984], ["O", 0.5259, 0.0738, 0.8037], ["N", 0.5185, 0.5857, 0.7905], ["O", 0.7145, 0.6822, 0.4556], ["Ti", 0.9643, 0.6765, 0.7668], ["O", 0.3421, 0.7841, 0.8228], ["N", 0.7887, 0.7961, 0.5761], ["O", 0.3414, 0.5221, 0.5703], ["O", 0.1952, 0.7488, 0.451], ["Ge", 0.1416, 0.1749, 0.9222], ["Ti", 0.8831, 0.1038, 0.8577], ["O", 0.5391, 0.6658, 0.8794], ["N", 0.7641, 0.4792, 0.6721], ["O", 0.4248, 0.9137, 0.8952], ["O", 0.2912, 0.8076, 0.7404], ["O", 0.5819, 0.419, 0.5249], ["O", 0.4802, 0.3214, 0.7598], ["N", 0.0538, 0.1982, 0.8727], ["Ti", 0.1594, 0.0971, 0.8242], ["O", 0.6935, 0.5474, 0.6047], ["N", 0.7963, 0.9806, 0.8115], ["O", 0.9402, 0.5356, 0.7385], ["O", 0.7686, 0.2092, 0.8781], ["O", 0.896, 0.3429, 0.5999], ["Ti", 0.2757, 0.1806, 0.57], ["Ti", 0.6432, 0.56, 0.4935], ["O", 0.5788, 0.6448, 0.7087], ["O", 0.9667, 0.8739, 0.6431], ["O", 0.9146, 0.9874, 0.8911], ["Ge", 0.8188, 0.4401, 0.7223], ["O", 0.3661, 0.8787, 0.9823], ["Ti", 0.957, 0.9587, 0.7811], ["O", 0.2225, 0.0109, 0.8638], ["O", 0.6956, 0.4846, 0.754], ["N", 0.4107, 0.0616, 0.7247], ["N", 0.2191, 0.0349, 0.9445], ["Ge", 0.5525, 0.2978, 0.5566], ["O", 0.2493, 0.2979, 0.5269], ["O", 0.8825, 0.3893, 0.837], ["O", 0.2469, 0.5376, 0.4905], ["O", 0.3723, 0.873, 0.4199], ["O", 0.5632, 0.1662, 0.5257], ["N", 0.5643, 0.6661, 0.535], ["O", 0.9845, 0.8254, 0.9532], ["Ge", 0.176, 0.537, 0.8284], ["O", 0.7533, 0.7455, 0.6595], ["O", 0.3633, 0.363, 0.4286], ["Ge", 0.7112, 0.6516, 0.5621], ["Ti", 0.8271, 0.8601, 0.9238], ["O", 0.7917, 0.6936, 0.9432], ["Ge", 0.4391, 0.6516, 0.5719], ["O", 0.0366, 0.2203, 0.9591], ["Ge", 0.8716, 0.7597, 0.6228], ["O", 0.8687, 0.3791, 0.4239], ["O", 0.3123, 0.0141, 0.5969], ["Ge", 0.1767, 0.9257, 0.5644], ["N", 0.1315, 0.653, 0.7918], ["Ge", 0.2216, 0.795, 0.7885], ["Ge", 0.7413, 0.3614, 0.862], ["O", 0.0023, 0.7974, 0.7299], ["Ti", 0.0446, 0.6938, 0.9123], ["O", 0.1395, 0.236, 0.5972], ["Ge", 0.7148, 0.9384, 0.5621], ["O", 0.7121, 0.4804, 0.8943], ["O", 0.6066, 0.0676, 0.6529], ["N", 0.0939, 0.5107, 0.8815], ["N", 0.0622, 0.7062, 0.5257], ["O", 0.6617, 0.5041, 0.9748], ["Ti", 0.6305, 0.689, 0.7614], ["O", 0.6078, 0.8702, 0.7359], ["O", 0.7914, 0.6872, 0.7834], ["Ti", 0.2606, 0.4584, 0.9031], ["N", 0.416, 0.3454, 0.9828], ["O", 0.1546, 0.97, 0.686], ["O", 0.9183, 0.7419, 0.8798], ["Ti", 0.6368, 0.6271, 0.6591], ["Ge", 0.1219, 0.6405, 0.4809], ["Ge", 0.0203, 0.3029, 0.568], ["O", 0.9974, 0.2194, 0.5244], ["O", 0.6227, 0.3471, 0.8265], ["O", 0.2018, 0.062, 0.5313], ["Ge", 0.8401, 0.4796, 0.6234], ["N", 0.8076, 0.5637, 0.5274], ["O", 0.5613, 0.934, 0.5804], ["O", 0.2874, 0.529, 0.9508], ["N", 0.9407, 0.6105, 0.6068], ["Ti", 0.4269, 0.1659, 0.7716], ["Ge", 0.8202, 0.1489, 0.7171], ["O", 0.1222, 0.3897, 0.8128], ["O", 0.2689, 0.1395, 0.4543], ["Ge", 0.9613, 0.6012, 0.5487]]}, "structure_after_r2scan": {"lattice_angstrom": [[10.88, 0.0, 0.0], [0.0, 10.88, 0.0], [0.0, 0.0, 33.035]], "sites_fractional": [["Si", 0.9756, 0.9788, 0.4143], ["Si", 0.2399, 0.2904, 0.4268], ["Si", 0.9814, 0.4822, 0.4107], ["Si", 0.2679, 0.783, 0.4085], ["Si", 0.48, 0.9785, 0.4097], ["Si", 0.7788, 0.2734, 0.4119], ["Si", 0.4702, 0.4729, 0.4142], ["Si", 0.7762, 0.7604, 0.4167], ["Si", 0.129, 0.3701, 0.37], ["Si", 0.3812, 0.1196, 0.3674], ["Si", 0.1205, 0.8824, 0.37], ["Si", 0.3711, 0.623, 0.3736], ["Si", 0.6225, 0.3741, 0.3737], ["Si", 0.8756, 0.1236, 0.3718], ["Si", 0.6303, 0.8683, 0.3721], ["Si", 0.8744, 0.6253, 0.3696], ["Si", 0.0007, 0.2465, 0.3298], ["Si", 0.2466, 0.0029, 0.3288], ["Si", 0.0009, 0.7503, 0.3293], ["Si", 0.2498, 0.501, 0.3299], ["Si", 0.5026, 0.2525, 0.3299], ["Si", 0.7485, 0.9998, 0.3303], ["Si", 0.5, 0.7461, 0.3309], ["Si", 0.7456, 0.4997, 0.3302], ["Si", 0.125, 0.125, 0.2882], ["Si", 0.375, 0.375, 0.2882], ["Si", 0.125, 0.625, 0.2882], ["Si", 0.375, 0.875, 0.2882], ["Si", 0.625, 0.125, 0.2882], ["Si", 0.875, 0.375, 0.2882], ["Si", 0.625, 0.625, 0.2882], ["Si", 0.875, 0.875, 0.2882], ["Si", 0.0, 0.0, 0.247], ["Si", 0.25, 0.25, 0.247], ["Si", 0.0, 0.5, 0.247], ["Si", 0.25, 0.75, 0.247], ["Si", 0.5, 0.0, 0.247], ["Si", 0.75, 0.25, 0.247], ["Si", 0.5, 0.5, 0.247], ["Si", 0.75, 0.75, 0.247], ["Si", 0.125, 0.375, 0.2058], ["Si", 0.375, 0.125, 0.2058], ["Si", 0.125, 0.875, 0.2058], ["Si", 0.375, 0.625, 0.2058], ["Si", 0.625, 0.375, 0.2058], ["Si", 0.875, 0.125, 0.2058], ["Si", 0.625, 0.875, 0.2058], ["Si", 0.875, 0.625, 0.2058], ["Si", 0.0, 0.25, 0.1647], ["Si", 0.25, 0.0, 0.1647], ["Si", 0.0, 0.75, 0.1647], ["Si", 0.25, 0.5, 0.1647], ["Si", 0.5, 0.25, 0.1647], ["Si", 0.75, 0.0, 0.1647], ["Si", 0.5, 0.75, 0.1647], ["Si", 0.75, 0.5, 0.1647], ["Si", 0.125, 0.125, 0.1235], ["Si", 0.375, 0.375, 0.1235], ["Si", 0.125, 0.625, 0.1235], ["Si", 0.375, 0.875, 0.1235], ["Si", 0.625, 0.125, 0.1235], ["Si", 0.875, 0.375, 0.1235], ["Si", 0.625, 0.625, 0.1235], ["Si", 0.875, 0.875, 0.1235], ["Si", 0.9998, 0.9981, 0.0799], ["Si", 0.2454, 0.2525, 0.0815], ["Si", 0.0045, 0.5035, 0.0806], ["Si", 0.2549, 0.7452, 0.0808], ["Si", 0.4949, 0.0015, 0.0833], ["Si", 0.7593, 0.2393, 0.0855], ["Si", 0.5015, 0.5025, 0.083], ["Si", 0.7448, 0.7556, 0.081], ["Si", 0.1364, 0.3843, 0.0369], ["Si", 0.3687, 0.1234, 0.0419], ["Si", 0.1304, 0.8715, 0.0395], ["Si", 0.3843, 0.623, 0.0371], ["Si", 0.6297, 0.364, 0.0503], ["Si", 0.8725, 0.1247, 0.0377], ["Si", 0.6171, 0.886, 0.0398], ["Si", 0.8725, 0.6305, 0.041], ["Si", 0.9812, 0.2789, 0.0016], ["Si", 0.2652, 0.9866, 0.9969], ["Si", 0.0058, 0.745, 0.9989], ["Si", 0.3129, 0.4585, 0.9952], ["Si", 0.5061, 0.249, 0.0071], ["Si", 0.706, 0.0401, 0.9977], ["Si", 0.4778, 0.7804, 0.9971], ["Si", 0.7674, 0.4672, 0.01], ["N", 0.538, 0.7308, 0.9524], ["O", 0.6759, 0.0999, 0.7298], ["Ge", 0.0309, 0.3573, 0.8581], ["Ge", 0.276, 0.9209, 0.9089], ["O", 0.2528, 0.2832, 0.9098], ["Ti", 0.7579, 0.8282, 0.8334], ["Ti", 0.4595, 0.9286, 0.6078], ["O", 0.2658, 0.1623, 0.7967], ["O", 0.8729, 0.3786, 0.9889], ["Ti", 0.6571, 0.091, 0.4837], ["Ti", 0.1257, 0.1578, 0.4821], ["Ti", 0.4393, 0.643, 0.8346], ["O", 0.8094, 0.0438, 0.5857], ["Ge", 0.256, 0.4719, 0.5307], ["N", 0.3333, 0.5144, 0.8492], ["Ti", 0.3084, 0.9286, 0.7052], ["Ge", 0.574, 0.4271, 0.7823], ["O", 0.1247, 0.3154, 0.4589], ["O", 0.0631, 0.6401, 0.9684], ["O", 0.5271, 0.643, 0.6236], ["O", 0.2143, 0.7728, 0.9079], ["O", 0.8906, 0.2727, 0.7331], ["O", 0.6056, 0.1493, 0.9855], ["N", 0.917, 0.0007, 0.7276], ["O", 0.0948, 0.4577, 0.5493], ["O", 0.7375, 0.2054, 0.454], ["Ti", 0.6609, 0.6034, 0.9332], ["O", 0.0285, 0.5642, 0.4483], ["O", 0.539, 0.5273, 0.4539], ["O", 0.4445, 0.2796, 0.5816], ["Ge", 0.5484, 0.8166, 0.9058], ["Ti", 0.636, 0.9895, 0.7796], ["O", 0.9237, 0.8005, 0.809], ["O", 0.3812, 0.7968, 0.5833], ["O", 0.54, 0.031, 0.451], ["O", 0.0285, 0.0473, 0.4549], ["O", 0.7475, 0.968, 0.9568], ["Ge", 0.0081, 0.9044, 0.6947], ["Ti", 0.7256, 0.1382, 0.6205], ["O", 0.1321, 0.9308, 0.7934], ["O", 0.7468, 0.9651, 0.5064], ["O", 0.6102, 0.8309, 0.8046], ["O", 0.8767, 0.8702, 0.4276], ["O", 0.9869, 0.1002, 0.8088], ["O", 0.8271, 0.1587, 0.6624], ["N", 0.6995, 0.8487, 0.884], ["Ti", 0.5507, 0.0027, 0.6964], ["O", 0.4294, 0.8964, 0.666], ["O", 0.6844, 0.2787, 0.5951], ["O", 0.5231, 0.0885, 0.8012], ["N", 0.5309, 0.5868, 0.7889], ["O", 0.725, 0.6861, 0.4554], ["Ti", 0.9559, 0.6673, 0.7671], ["O", 0.3415, 0.7759, 0.823], ["N", 0.806, 0.7863, 0.5754], ["O", 0.348, 0.5391, 0.568], ["O", 0.1933, 0.7663, 0.4506], ["Ge", 0.1411, 0.1691, 0.9236], ["Ti", 0.8787, 0.1025, 0.858], ["O", 0.5354, 0.6696, 0.8784], ["N", 0.7909, 0.4675, 0.6713], ["O", 0.4334, 0.9243, 0.8967], ["O", 0.2916, 0.8097, 0.7425], ["O", 0.6112, 0.4147, 0.521], ["O", 0.4585, 0.3276, 0.764], ["N", 0.052, 0.1928, 0.8741], ["Ti", 0.1533, 0.0871, 0.8269], ["O", 0.7215, 0.5329, 0.6034], ["N", 0.7854, 0.9948, 0.8103], ["O", 0.9404, 0.5188, 0.7443], ["O", 0.7666, 0.2105, 0.8786], ["O", 0.9294, 0.3384, 0.6013], ["Ti", 0.3074, 0.2022, 0.5645], ["Ti", 0.6553, 0.563, 0.4918], ["O", 0.5919, 0.631, 0.7076], ["O", 0.9765, 0.8656, 0.6444], ["O", 0.911, 0.9795, 0.8884], ["Ge", 0.8305, 0.4205, 0.7221], ["O", 0.3674, 0.8803, 0.9832], ["Ti", 0.9492, 0.9507, 0.7834], ["O", 0.2222, 0.0032, 0.8661], ["O", 0.6906, 0.4196, 0.7469], ["N", 0.408, 0.0648, 0.7227], ["N", 0.2181, 0.0324, 0.9466], ["Ge", 0.583, 0.2988, 0.5543], ["O", 0.2847, 0.3157, 0.5231], ["O", 0.8833, 0.397, 0.8413], ["O", 0.2592, 0.5502, 0.4856], ["O", 0.3793, 0.8754, 0.4216], ["O", 0.5831, 0.1611, 0.5261], ["N", 0.5825, 0.6611, 0.5367], ["O", 0.9657, 0.8523, 0.9666], ["Ge", 0.1794, 0.5276, 0.8272], ["O", 0.7658, 0.7318, 0.6581], ["O", 0.3666, 0.3713, 0.4284], ["Ge", 0.7306, 0.6397, 0.5616], ["Ti", 0.8445, 0.8562, 0.9278], ["O", 0.7873, 0.6985, 0.9437], ["Ge", 0.4599, 0.6546, 0.5749], ["O", 0.0379, 0.2259, 0.9591], ["Ge", 0.8858, 0.7511, 0.6225], ["O", 0.8754, 0.3833, 0.4249], ["O", 0.3384, 0.0338, 0.5915], ["Ge", 0.2106, 0.9448, 0.5593], ["N", 0.1237, 0.6508, 0.7951], ["Ge", 0.2177, 0.7889, 0.7898], ["Ge", 0.7376, 0.363, 0.8629], ["O", 0.0086, 0.7795, 0.73], ["Ti", 0.0807, 0.6671, 0.9138], ["O", 0.175, 0.2492, 0.5938], ["Ge", 0.7395, 0.9271, 0.5573], ["O", 0.7021, 0.4784, 0.8959], ["O", 0.5924, 0.0521, 0.6425], ["N", 0.107, 0.498, 0.8825], ["N", 0.0806, 0.7075, 0.5264], ["O", 0.6647, 0.51, 0.9768], ["Ti", 0.6208, 0.7052, 0.7562], ["O", 0.6014, 0.8781, 0.7317], ["O", 0.7761, 0.681, 0.7704], ["Ti", 0.2742, 0.4439, 0.9023], ["N", 0.4141, 0.3495, 0.9838], ["O", 0.1554, 0.966, 0.6883], ["O", 0.9569, 0.7381, 0.8919], ["Ti", 0.6572, 0.6043, 0.6584], ["Ge", 0.1293, 0.6502, 0.4791], ["Ge", 0.0465, 0.3058, 0.5666], ["O", 0.0189, 0.2116, 0.526], ["O", 0.6221, 0.3515, 0.8265], ["O", 0.2325, 0.0768, 0.5254], ["Ge", 0.8681, 0.4731, 0.6231], ["N", 0.8279, 0.5606, 0.5258], ["O", 0.584, 0.929, 0.5726], ["O", 0.2774, 0.5221, 0.9495], ["N", 0.9626, 0.6067, 0.6063], ["Ti", 0.4119, 0.1697, 0.7702], ["Ge", 0.8303, 0.1364, 0.7145], ["O", 0.1173, 0.383, 0.8128], ["O", 0.2621, 0.1506, 0.4436], ["Ge", 0.978, 0.6016, 0.5477]]}, "definitions": "The barrier for holes is the channel's valence edge less the insulator's, and that for electrons is the insulator's conduction edge less the channel's. By our own rule, the glass's valence edge passes over one filled level for every 20 anions, which in oxides usually puts it 0.2 to 0.7 eV under the highest, and with nitrogen can put it further. Its conduction edge passes over up to as many empty levels that are spread over fewer than ten atoms.", "notes_on_the_results": {"why_null": "Most of this design's stacks have no gap, so charge can cross their interfaces and pin the line-up. The mean barriers are left null, as are those of each stack with no gap."}, "run_times": ["r²SCAN and HSE06 on the channel's crystal in our DFT code (8 atoms): 26 s on 16 vCPUs (Intel Xeon).", "melt, quench and vibrations of the glass with PET-MAD, 6 runs (113 atoms): 2,530 to 3,246 s each on 4 vCPUs (AMD EPYC).", "r²SCAN relaxation of the glass in our DFT code, 6 runs (113 atoms): 341 to 822 s each on 16 vCPUs (AMD EPYC, Intel Xeon).", "levels of the glass in our DFT code, once with HSE06 and twice with dielectric-dependent PBE0, 6 runs (113 atoms): 403 to 1,390 s each on 16 vCPUs (AMD EPYC, Intel Xeon).", "melt and quench of the insulator on the channel with PET-MAD, 10 runs (227 atoms): 1,005 to 5,344 s each on 16 vCPUs (AMD EPYC).", "r²SCAN relaxation of the stack in our DFT code, 10 runs (227 atoms): 140 to 290 s each on 16 vCPUs (AMD EPYC, Intel Xeon)."]}